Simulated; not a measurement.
{"formula": "La2Ni4ZnP3", "space_group": "P-4m2", "property": "relaxed structure and formation energy", "method": {"name": "r²SCAN", "program": "dft", "known_error": "On compounds other than oxides and halides in our tests, it missed measured formation enthalpies by 0.06 eV per atom and volumes by 1.6% on average. Its competing phases and elements may have used any of our builds. Put on one zero, their energies agreed within 0.13 meV per atom in nine of ten, but about one magnetic run in fifty ended in another state."}, "notes": ["A learned potential took the relaxation's first steps, and DFT finished it. No distortion of lower symmetry was looked for, except any that an order of spins or orbitals brings, so the crystal may be unstable against one.", "The hull is built from a list of measured and predicted phases of these elements, in the same method. Most of those were relaxed by a learned potential and then loosely by DFT, which in a few left the potential's cell as it was.", "In our tests the cohesive energies of 22 transition metals missed by 0.4 eV per atom on average, and a compound carries its elements' errors in proportion.", "The states at the Fermi level are averaged over about 0.1 eV.", "A label such as Ni1 counts that element's sites, in the structure's order.", "Our list of phases has no other structure of this formula, so none was compared."], "values": {"formation_energy_eV_per_atom": -0.937, "energy_above_hull_meV_per_atom": 58, "cohesive_energy_eV_per_atom": 4.75, "band_gap_eV": 0.0, "states_at_fermi_level_per_eV_per_atom": 0.56, "unenhanced_sommerfeld_coefficient_mJ_per_K2_per_mol_of_atoms": 1.31, "density_g_per_cm3": 7.16, "volume_Å3_per_atom": 15.57, "magnetic_order": "none", "dimensions_of_bonding": 3, "is_polar": false, "nearest_neighbours_Å": {"Ni–P": 2.34, "Ni–Zn": 2.35, "La–Ni": 3.07}, "neighbours": {"La": "8 Ni (4 at 3.07 and 4 at 3.13 Å), 6 P (4 at 3.08 and 2 at 3.16 Å) and 2 Zn at 3.16 Å [1 more P at 3.49 Å]", "Ni1 and Ni2": "4 P at 2.36 Å, 4 Ni at 2.87 Å and 4 La at 3.07 Å [NiP₄ tetrahedron, angles 105 to 119°]", "Ni3": "3 P (1 at 2.34 and 2 at 2.35 Å), 2 Zn at 2.35 Å and 4 La at 3.13 Å", "Zn": "4 Ni at 2.35 Å, 4 P at 2.87 Å and 4 La at 3.16 Å", "P1": "4 Ni at 2.35 Å, 4 Zn at 2.87 Å and 4 La at 3.16 Å", "P2": "5 Ni (1 at 2.34 and 4 at 2.36 Å) and 4 La at 3.08 Å"}, "lowest_mixture_of_other_formulas": [{"formula": "LaNi5P3", "space_group": "Cmcm", "share_of_atoms": 0.45, "formation_energy_eV_per_atom": -0.864, "structure_is_from": "the Materials Project"}, {"formula": "LaP", "space_group": "Fm-3m", "share_of_atoms": 0.2, "formation_energy_eV_per_atom": -1.823, "structure_is_from": "the Materials Project"}, {"formula": "NiZn", "space_group": "P4/mmm", "share_of_atoms": 0.2, "formation_energy_eV_per_atom": -0.254, "structure_is_from": "the Materials Project"}, {"formula": "LaNiP", "space_group": "P6_3/mmc", "share_of_atoms": 0.15, "formation_energy_eV_per_atom": -1.277}], "energy_above_that_mixture_meV_per_atom": 58}, "structure": {"cell": {"a": 4.062, "c": 9.433}, "sites": [["La", "2g", 0, 0.5, 0.2438], ["Ni", "1a", 0, 0, 0], ["Ni", "1b", 0.5, 0.5, 0], ["Ni", "2g", 0, 0.5, 0.6258], ["Zn", "1c", 0.5, 0.5, 0.5], ["P", "1d", 0, 0, 0.5], ["P", "2g", 0, 0.5, 0.8733]], "relaxed_in": "r²SCAN", "before_relaxation": {"source": "a calculated one from the Alexandria database", "space_group": "P-4m2", "cell": {"a": 4.078, "c": 9.483}, "sites": [["La", "2g", 0, 0.5, 0.2431], ["Ni", "1a", 0, 0, 0], ["Ni", "1b", 0.5, 0.5, 0], ["Ni", "2g", 0, 0.5, 0.6277], ["Zn", "1c", 0.5, 0.5, 0.5], ["P", "1d", 0, 0, 0.5], ["P", "2g", 0, 0.5, 0.8727]]}}, "notes_on_the_results": {"notes": ["Through its 6 P, La shares faces with 2 La, edges with 2 La, 9 Ni and 2 Zn, and corners with 8 La (La–P–La 126 to 138°), 10 Ni and 4 Zn. Through their 4 P, Ni1 and Ni2 each share edges with 4 La and 4 Ni, and corners with 8 La and 8 Ni (Ni–P–Ni 119 to 120°). Through its 3 P, Ni3 shares edges with 5 La and 2 Zn, and corners with 2 La, 10 Ni (Ni–P–Ni 105 to 120°) and 4 Zn. Through its 4 P, Zn shares edges with 4 La, 4 Ni and 4 Zn, and corners with 8 La, 8 Ni and 4 Zn (Zn–P–Zn 180°).", "The formation energy is relative to double hcp La, ferromagnetic fcc Ni, hcp Zn and black P (measured enthalpies usually start from red P or else from white P, which lies higher).", "No lower state came from starting with parallel or opposed spins."]}, "run_times": {"relaxation_and_ground_state": ["The learned potential PET-OMat, first guess at the structure, which DFT may not use (10 atoms): 11 s on 4 vCPUs (AMD EPYC).", "r²SCAN single point, 10 runs: from 10 s (10 atoms, 216 k-points, light settings) to 45 s (20 atoms, 98 k-points, spin-polarised, light settings) on 4 vCPUs, summing to 4.0 min.", "r²SCAN single point, 2 runs (20 atoms, spin-polarised, light settings): 26 s (108 k-points) and 28 s (128 k-points) on 16 vCPUs (AMD EPYC).", "r²SCAN relaxation (10 atoms, 256 k-points, 5 steps): 24 s on 4 vCPUs (AMD EPYC).", "r²SCAN single point with band energies (10 atoms, 294 k-points, bands at 148 k-points): 14 s on 16 vCPUs (AMD EPYC).", "Together these used 36 vCPU-minutes."]}}